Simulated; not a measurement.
{"formula": "AlN", "space_group": "P6_3mc", "property": "the elastic constants, and the bulk, shear and Young's moduli", "method": {"name": "small strains, starting from the crystal as relaxed in SCAN", "program": "VASP 6.6.1", "run_in": "SCAN", "as_run": ["VASP strained the relaxed crystal, in SCAN."], "in_general": "The cell is strained slightly along each independent direction, its atoms are relaxed, and the elastic constants are read from the stresses, in the ground state's own method and magnetic order. The moduli are Hill's means for a dense polycrystal at 0 K. They say how a perfect crystal gives at first, and nothing of when it yields or breaks. Our DFT code, VASP or ABINIT gives the forces and stresses, and our own scripts fit the constants to them. Outside our DFT code they also relax the atoms, and they correct VASP's stress for its cutoff."}, "notes": ["VASP strained the relaxed crystal, in SCAN."], "structure": {"cell": {"a": 3.101, "c": 4.968}, "sites": [["Al", "2b", "1/3", "2/3", 0], ["N", "2b", "1/3", "2/3", 0.3817]], "relaxed_in": "SCAN", "starting_structure": "a measured one from the Crystallography Open Database"}, "values": {"bulk_modulus_in_GPa": 214, "shear_modulus_in_GPa": 135, "Young's_modulus_in_GPa": 335}, "notes_on_the_results": {"notes": ["Elastic constants in GPa (atoms relaxed under strains of about 1%, x along a and y in the plane of a and b): C₁₁ = 417, C₁₂ = 139, C₁₃ = 107, C₃₃ = 388, C₄₄ = 125.", "A polycrystal, by Hill's mean: bulk modulus 214 GPa, shear modulus 135 GPa, Young's modulus 335 GPa, Poisson's ratio 0.24."]}, "run_times": {"this_calculation": ["The learned potential PET-OMat, finite-difference Hessian to precondition DFT's relaxation, 4 runs (4 atoms): 7 to 12 s each on 4 vCPUs (Intel Xeon), summing to 36 s.", "VASP, SCAN relaxation in a fixed cell for the elastic constants, 2 runs (4 atoms, 600 k-points, 3 steps): 1.8 to 2.1 min each on 4 vCPUs (AMD EPYC).", "VASP, SCAN relaxation in a fixed cell for the elastic constants, 2 runs (4 atoms, 600 k-points, 3 steps): 98 s to 1.7 min each on 16 vCPUs (AMD EPYC).", "Together these used 71 vCPU-minutes."]}}